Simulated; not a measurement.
{"step": "Co(EtCp)2* → Co(cyclo[C(CHCH3)CHCHCHCH])(EtCp)* + H*", "covered_by": "Cl*, 8 in the cell, or 5.4 a nm²", "abbreviations": {"EtCp": "ethylcyclopentadienyl, C7H9"}, "face": "CoSi₂(111)", "about": "Part of a network of reactions for the thermal atomic layer deposition of CoSi2 on itself. The slab was cut from the crystal at rev-vdW-DF2's lattice (a = 5.349 Å), and is 10.7 Å thick, with its lowest 50% of atoms held and Si outermost. In rev-vdW-DF2 it had the lowest surface energy of 18 endings of 9 low-index faces that aren't polar, each in its smallest cell, at chemical potentials midway between those of the film's equilibria with its two neighbouring solids. In rev-vdW-DF2's tests of this slab with Cl, CO and an adatom, a finer k-mesh than the energies' moved an energy of adsorption by up to 0.02 eV (1.6%), a wider cell (where the site was the same) by 0.01 eV (1.2%), and more held layers by 0.09 eV (7.5%), where the percentages are of those energies' mean size.", "method": "Plane-wave PAW DFT in our DFT code. rev-vdW-DF2 made the structures and vibrations, from starts that learned potentials proposed, and r²SCAN+rVV10, optB88-vdW and RPBE are single points on those structures. optB88-vdW is close kin to rev-vdW-DF2, so their agreement shows little. RPBE has no dispersion, so it binds large fragments too weakly, to the slab and to each other. A star marks what is adsorbed. Energies are electronic, with no zero-point energy unless they say so. PET-MAD ran with D3 dispersion. The slab is Co48Si96, with its lowest 72 atoms held, in a cell of 1.49 nm² by 30 Å, with a dipole correction. Its k-mesh is 2×2 shifted for structures and 3×3 shifted for energies, which are extrapolated from a Gaussian smearing of 0.2 eV. Each energy had a search for lower electronic states. rev-vdW-DF2's also tested for a magnet, and the other methods have spin only where it found one. In a bond or a structure the slab's atoms are marked (s) and the layer's (l), and z is from the slab's highest atom under the layer alone. Atoms count as bonded within 1.22 times the sum of their covalent radii plus 0.1 Å, and hollows of different stacking aren't told apart. Wavenumbers are with the slab held still, so by the reduced mass the stretch of a bond to one of its atoms is too low, by up to about half where that atom is much the lighter. The layer is held still too, so the stretch of a heavy atom's bond to one of its light atoms can be several times too low. The layer's copies are spectators, and whatever the equation names is added to them. Every structure has that same count, which stay whole on the slab but are arranged anew, and its energy is taken against the layer alone, as its own search arranged it, which needn't be the lowest way. What is added can squeeze the spectators into the rest of a small cell, which can cost more than on a wide face at this coverage. Only a metal atom that is added, bare or in a complex, may bond to spectators, and not if one of its ligands is their like. Any other bond to one counts as another species, and so as another step. Whether such a layer would form, or last at a process's temperature, isn't tested here. Each reactant and product is at its lowest found, in a cell of its own with the whole layer. But Co(EtCp)2* was sought by landing the free molecule, so a lower form may lie behind a barrier. A path may pass through such a form, and the values still count from the given one.", "the_layer_alone_in_rev-vdW-DF2": {"copies_by_their_bonds": {"Cl to 1 Co and 1 Si": 7, "Cl to 1 Si": 1}}, "search": "The learned potential PET-MAD began 18 scans and 40 guesses with the bonds half made, tried tops in 112 further arrangements of the spectators, and refined the lowest. DFT tried 3 of its lowest paths, and a lower one may exist. Moves between sites, of the spectators too, are taken to be faster than the step.", "known_errors": ["Against 15 barriers of small molecules on Ru, Rh, Ir and NiAl, derived from measurements (three are those of functionals that match molecular beams, one of them RPBE), the mean absolute error was 0.41 eV (46% of the mean size) in rev-vdW-DF2, 0.50 (55%) in r²SCAN+rVV10, 0.35 (39%) in optB88-vdW and 0.16 (18%) in RPBE. On average rev-vdW-DF2 put the 7 from the gas 0.56 eV (77%) too low, the 5 splittings on the surface 0.29 eV (31%) too low and the 3 recombinations 0.28 eV (22%) too high. In rev-vdW-DF2, 29 differences between them of over 0.2 eV (0.87 on average) were 58% off, and 86% had the right sign. So rev-vdW-DF2 missed our pass mark (0.2 eV and 25%, with differences under 50% off and 85% right in sign). RPBE met it. Trends between faces are barely tested. No measured case had a halogen, a precursor or a large ligand, or was on Mo or a silicide.", "In all 26 whole reactions that were checked against tabulated enthalpies (of metal halides, carbonyls and RuO₄), all four methods put the way from the gaseous precursor to the film too far uphill, by a mean 1.6 to 1.9 eV a molecule (47% to 57% of the mean size). Their spread doesn't show this error, and how it's shared among the steps is unknown.", "That check is of clean faces. Among spectators only two values were checked, water's binding among O on Ru and CO's barrier to burning among O on Rh (with 0.44 of a layer, against the measured 0.5), and the mean absolute error was 0.18 eV (20% of the mean size) in rev-vdW-DF2, 0.33 (37%) in r²SCAN+rVV10, 0.18 (21%) in optB88-vdW and 0.27 (30%) in RPBE. These are too few for a pass.", "A lower arrangement may exist. A fragment that is no step's reactant has seldom had such a start.", "Of 161 random states and tops on covered faces, a search twice as long from another seed found one lower by over 0.1 eV for 29 (18%), by 1.12 eV at most, and only a higher one for 25. It found one for 1 of the 2 that had none.", "In 14 random cases with no spin in the narrower cells, VASP's r²SCAN+rVV10 gave the saddles' heights over their two ends within 0.008 eV of this program's on average (1.0% of their mean size), and 0.04 eV at worst."], "outcome": "The top is a saddle that was converged on DFT's forces, with a negative curvature along its mode. DFT relaxations from its two sides gave the structures before and after it. Those could stop at 0.05 eV/Å, so either may be a shelf and no true minimum.", "top_above_the_reactants_eV": {"covered": {"rev-vdW-DF2": 1.29, "r²SCAN+rVV10": 1.35, "optB88-vdW": 1.34, "RPBE": 1.47, "range": "0.18 eV, 13% of their mean size (0.06 eV without RPBE)"}, "clean": {"rev-vdW-DF2": 1.3, "r²SCAN+rVV10": 1.34, "optB88-vdW": 1.38, "RPBE": 1.59}}, "top_above_the_free_molecule_eV": {"covered": {"rev-vdW-DF2": -1.38, "r²SCAN+rVV10": -0.88, "optB88-vdW": -1.83, "RPBE": -0.08, "range": "1.75 eV, 168% of their mean size (0.95 eV without RPBE)", "signs": "agree"}, "clean": {"rev-vdW-DF2": -0.55, "r²SCAN+rVV10": -0.62, "optB88-vdW": -0.57, "RPBE": 1.03}}, "rise_of_the_top_from_the_clean_face_eV": {"rev-vdW-DF2": -0.83, "r²SCAN+rVV10": -0.27, "optB88-vdW": -1.26, "RPBE": -1.11, "range": "0.99 eV, 114% of their mean size (0.99 eV without RPBE)", "signs": "agree"}, "rates": {"about": "By transition-state theory, at kT/h over the highest in free energy of the top and the two sides, with no tunnelling, diffusion or count of equivalent paths. Where two fragments meet, a constant is per site, and is to be multiplied by both coverages. The adsorbate's atoms vibrate harmonically on a rigid slab, with imaginary modes and those under 50 cm⁻¹ raised to that, which understates the entropy of what is loosely bound. They leave out the layer's own vibrations and the entropy of its arrangements. The products apart have no energy here, so no rise to them is counted.", "°C": [200, 300, 400], "forward": {"rev-vdW-DF2_zero_point_change_to_the_top_eV": -0.23, "rev-vdW-DF2_prefactor_over_the_top_at_300_°C_per_s": "4.4e+12", "log10_rate_constant_per_s": {"rev-vdW-DF2": [1.2, 3.3, 4.7], "r²SCAN+rVV10": [0.6, 2.8, 4.3], "optB88-vdW": [0.7, 2.9, 4.4], "RPBE": [-0.7, 1.7, 3.4], "range": [1.9, 1.6, 1.3], "range_without_RPBE": [0.6, 0.5, 0.4]}}, "from_the_gas": {"about": "Of an ideal gas that is trapped at every collision, and then either leaves or takes this step, on 15 sites a nm². It assumes a free way to where the path begins, which may be a ready hole in the layer, so the real chance may be orders of magnitude lower.", "collisions_per_site_and_s_at_10_Pa": [5200.0, 4700.0, 4300.0], "log10_chance_per_collision_if_the_way_in_is_free": {"rev-vdW-DF2": [0.0, 0.0, 0.0], "r²SCAN+rVV10": [0.0, 0.0, -0.1], "optB88-vdW": [0.0, 0.0, 0.0], "RPBE": [-5.1, -5.3, -5.4], "range": [5.1, 5.3, 5.4], "range_without_RPBE": [0.0, 0.0, 0.1]}}}, "in_rev-vdW-DF2": {"apart": {"Co(EtCp)2*": "it lies clear of the slab"}, "along_the_path": {"before": {"eV_against_the_top_on_the_structures_mesh": -1.28, "parting_C22–H23_Å": 1.11, "bonded": "it lies clear of the slab"}, "top": {"eV_against_the_top_on_the_structures_mesh": 0.0, "parting_C22–H23_Å": 1.92, "bonded": "H to 1 Co and 1 Si"}, "after": {"eV_against_the_top_on_the_structures_mesh": -0.9, "parting_C22–H23_Å": 2.99, "bonded": "C to 1 Si; H to 1 Co and 1 Si"}}, "at_the_top": {"bonds_to_the_slab_Å": {"H23–Co(s)": [1.68], "H23–Si(s)": [1.82]}, "own_bonds_Å": {"C2–C6": 1.53, "Co1–C9": 2.06, "C6–C9": 1.5, "Co1–C10": 2.05, "C9–C10": 1.43, "Co1–C12": 2.03, "C10–C12": 1.43, "Co1–C14": 2.05, "C12–C14": 1.43, "Co1–C16": 2.05, "C9–C16": 1.44, "C14–C16": 1.43, "C18–C22": 1.49, "Co1–C25": 2.18, "C22–C25": 1.4, "Co1–C26": 2.06, "C25–C26": 1.45, "Co1–C28": 2.02, "C26–C28": 1.42, "Co1–C30": 2.01, "C28–C30": 1.43, "Co1–C32": 2.04, "C25–C32": 1.45, "C30–C32": 1.43}, "bader_charge_e": 0.3, "bader_charges_e": {"Co1": 0.7, "C2": 0.04, "C6": 0.07, "C9": -0.08, "C10": -0.1, "C12": -0.1, "C14": -0.1, "C16": -0.11, "C18": 0.03, "C22": -0.04, "C25": -0.05, "C26": -0.11, "C28": -0.1, "C30": -0.11, "C32": -0.13}, "work_function_eV": {"the_layer_alone": 5.09, "with_it": 4.0}, "wavenumbers_cm-1": "160i 24 35 39 47 54 65 84 89 131 147 163 180 200 219 227 266 324 359 377 397 412 438 461 486 561 570 577 586 603 617 657 712 764 777 809 813 822 826 847 851 864 870 886 890 894 903 927 970 980 1013 1017 1019 1035 1042 1043 1046 1048 1062 1086 1186 1195 1220 1243 1251 1298 1310 1338 1346 1353 1359 1369 1370 1388 1392 1407 1417 1423 1445 1452 1458 1505 2881 2914 2920 2951 2958 2993 3016 3027 3042 3128 3131 3132 3137 3138 3143 3144 3153", "to_the_nearest_spectators_Å": ["H31–Cl(l) 2.66", "H27–Cl(l) 2.78", "H29–Cl(l) 2.91"], "structure_Å": "Co1 0.00 0.00 4.63; C2 3.33 1.75 5.47; H3 3.28 1.28 4.48; H4 3.99 2.62 5.38; H5 3.81 1.04 6.17; C6 1.95 2.17 5.97; H7 2.05 2.65 6.96; H8 1.53 2.94 5.31; C9 0.96 1.05 6.12; C10 -0.47 1.21 6.22; H11 -1.00 2.15 6.13; C12 -1.06 -0.08 6.36; H13 -2.13 -0.29 6.41; C14 -0.01 -1.05 6.39; H15 -0.13 -2.13 6.45; C16 1.23 -0.36 6.23; H17 2.21 -0.82 6.15; C18 2.23 -3.03 3.05; H19 2.94 -2.27 2.69; H20 2.44 -3.20 4.12; H21 2.48 -3.98 2.54; C22 0.81 -2.65 2.84; H23 0.85 -2.66 0.91; H24 0.06 -3.44 2.94; C25 0.35 -1.33 2.93; C26 -1.03 -0.93 3.11; H27 -1.87 -1.61 3.24; C28 -1.13 0.49 3.04; H29 -2.05 1.08 3.08; C30 0.20 1.02 2.91; H31 0.47 2.07 2.85; C32 1.11 -0.09 2.92; H33 2.19 0.00 2.87; Co(s) 1.53 -2.62 -0.62; Si(s) -0.67 -2.62 -0.09; Cl(l) 2.75 3.17 2.03; Cl(l) -4.21 -0.71 2.03; Cl(l) -3.90 3.06 2.04"}}, "doubts": ["Some of these results are doubtful; see the notes after them."], "notes_on_the_results": {"doubts": ["Co(EtCp)2* has no bond to the surface, but a Bader charge of +0.70 e in rev-vdW-DF2. The energy of such a transfer of charge depends on the cell's area, and these functionals tend to overstate it.", "Co(EtCp)2* on the clean face has no bond to the surface, but a Bader charge of +0.62 e in rev-vdW-DF2. The energy of such a transfer of charge depends on the cell's area, and these functionals tend to overstate it."]}, "run_times": ["a search for a fragment's layers with the learned potential PET-MAD (168 atoms): 7,749 s on 16 vCPUs (AMD EPYC).", "anneals by molecular dynamics, and relaxations with a learned potential, and not DFT (152 atoms): 114 s on one shared H100.", "relaxations with a learned potential, and not DFT (152 atoms): 2 s on one shared H100.", "rev-vdW-DF2 relaxation of a slab in our DFT code, 4 runs (152 atoms): 108 to 217 s each on 16 vCPUs (AMD EPYC, Intel Xeon).", "rev-vdW-DF2 single point on a slab in our DFT code, with a search for lower electronic states, 4 runs (152 to 185 atoms): 47 to 1,039 s each on 16 vCPUs (AMD EPYC).", "a search for a fragment's poses with the learned potential PET-MAD (177 atoms): 1,733 s on 16 vCPUs (AMD EPYC).", "a search for a step's saddles with the learned potential PET-MAD, 2 runs (177 to 185 atoms): 3,114 to 4,005 s each on 16 vCPUs (AMD EPYC).", "a search for a fragment's poses among spectators with the learned potential PET-MAD (185 atoms): 1,036 s on 16 vCPUs (Intel Xeon).", "rev-vdW-DF2 search for a saddle and its ends in our DFT code, with the learned potential PET-MAD choosing the steps (185 atoms): 2,765 s on 16 vCPUs (AMD EPYC).", "r²SCAN+rVV10 single point on a slab in our DFT code, with a search for lower electronic states, 2 runs (152 to 185 atoms): 612 to 897 s each on 16 vCPUs (Intel Xeon).", "optB88-vdW single point on a slab in our DFT code, with a search for lower electronic states, 2 runs (152 to 185 atoms): 121 to 305 s each on 16 vCPUs (AMD EPYC, Intel Xeon).", "RPBE single point on a slab in our DFT code, with a search for lower electronic states, 2 runs (152 to 185 atoms): 66 to 97 s each on 16 vCPUs (AMD EPYC).", "rev-vdW-DF2 force constants of an adsorbate by finite differences in our DFT code, 6 runs (185 atoms): 1,001 to 3,828 s each on 16 vCPUs (AMD EPYC, Intel Xeon)."]}